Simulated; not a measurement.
{"material": "amorphous B₅₁Si₄₉ oxide", "family": "silicate glasses and oxynitrides", "design": {"base": "Si", "second": "B", "second_percent": 51, "third": null, "third_percent": 0, "fourth": null, "fourth_percent": 0, "nitrogen": 0}, "nominal_atomic_percent": {"B": 18.58, "O": 63.57, "Si": 17.85}, "method": "One cell of this glass, which learned potentials quenched from the melt and DFT then relaxed. One cell's values scatter about the glass's. Springs kept the hot anions from pairing. So fast a quench leaves more disorder than a real glass has, and the composition may really crystallise or unmix. VASP then calculated the cells in r²SCAN+rVV10 at one k-point, without spin. A cell counts as relaxed if no force is over 0.15 eV/Å. A learned potential proposes how the ions follow a strain or a field, and directions in which it slides are pinned. That can leave one cell's modulus a fifth too high. The moduli are Voigt's averages, an upper bound. Neighbours are counted within 1.32 times the cation's usual distance to its three nearest anions, and their means are over the cations. The mean bond length averages each kind of bond's median. The formation energy is from the elements' crystals and molecules, whose runs had their own cutoff and k-meshes, with no correction. The electrons' responses are plain r²SCAN's. The spectrum is of independent electrons on a finer mesh, with the empty bands raised by HSE06's shift. Tauc's line is fitted where α is 30,000 to 200,000 per cm, and no gap is given where it ends well below the cells' lowest transitions. The index is at 633 nm, from ε∞ in a finite field, with that spectrum's dispersion.", "check_against_measurements": {"summary": "Against measurements on dense films and bulk glasses of oxides and oxynitrides, this method's mean error, and its root-mean-square error in a change, were: density 1% low and 5% (45 cases); Young's modulus 18% low and 21% (29 cases); index 1% high and 3% (34 cases); dielectric constant κ 3% low and 37% (76 cases); Tauc gap 13% low and 23% (31 cases, and 1 with no value). Over amorphous materials of all sorts, they were 1% high and 2% for 50 bond lengths, and 1% high and 13% for 53 coordination numbers. No formation energy or thermal conductivity was compared.", "properties": {"density": {"bar": "met", "least_change_taken_as_resolved": "12%"}, "Young's modulus": {"bar": "missed, with an error in a change of 21% (23% among films), against a bar of 11% and 64% for predicting no change", "least_change_taken_as_resolved": "26%"}, "refractive index": {"bar": "missed, with an error in a change of 4.1% among films, against a bar of 3.5% and 19% for predicting no change", "least_change_taken_as_resolved": "7%"}, "dielectric constant κ": {"bar": "missed, with an error in a change of 37% (45% among films), against a bar of 15% and 90% for predicting no change", "least_change_taken_as_resolved": "57%"}, "Tauc gap": {"bar": "missed, with an error in a change of 23%, against a bar of 9% and 39% for predicting no change", "least_change_taken_as_resolved": "26%"}, "mean bond length": {"bar": "missed, with an error in a change of 2.7% among films, against a bar of 2% and 22% for predicting no change", "least_change_taken_as_resolved": "4%"}, "mean coordination number": {"bar": "missed, with an error in a change of 13% (15% among films), against a bar of 10% and 69% for predicting no change", "least_change_taken_as_resolved": "17%"}}}, "atoms_in_the_cell": {"B": 18, "O": 61, "Si": 17}, "density_g_per_cm3": 2.177, "youngs_modulus_gpa": 45.789, "mean_coordination": 3.486, "mean_bond_length_angstrom": 1.509, "formation_energy_ev_per_atom": -2.744, "bulk_modulus_gpa": 36.125, "shear_modulus_gpa": 17.765, "failures": [], "structure_from_the_learned_potential": {"cubic_cell_side_angstrom": 10.787, "positions_angstrom": {"B": [[5.21, 3.191, 1.789], [2.758, 6.046, 1.185], [1.429, 1.883, 0.7], [8.694, 7.401, 0.298], [6.47, 3.477, 5.35], [9.186, 6.466, 6.855], [5.889, 10.209, 4.263], [8.145, 9.351, 3.64], [0.831, 8.971, 4.343], [6.425, 4.853, 8.894], [2.997, 5.079, 4.997], [10.764, 8.963, 9.047], [5.251, 8.134, 5.192], [9.757, 4.983, 2.676], [0.406, 5.144, 0.665], [2.164, 2.955, 5.693], [4.936, 0.89, 2.582], [6.774, 8.531, 0.951]], "O": [[9.024, 10.043, 6.03], [1.49, 5.57, 1.365], [7.376, 2.776, 4.602], [2.032, 8.686, 3.764], [9.601, 8.424, 0.533], [0.374, 5.218, 10.077], [4.49, 7.792, 4.104], [5.449, 4.547, 2.049], [9.625, 9.537, 8.562], [9.493, 2.707, 7.837], [3.266, 9.405, 10.741], [5.108, 0.708, 7.45], [9.591, 6.3, 2.982], [5.432, 8.536, 0.891], [5.691, 9.406, 5.337], [7.404, 3.954, 8.628], [6.457, 4.845, 5.362], [3.903, 2.888, 8.423], [3.621, 5.501, 0.269], [3.018, 1.991, 6.196], [4.956, 3.076, 0.433], [9.801, 5.675, 7.787], [7.345, 1.353, 8.75], [10.084, 4.74, 1.364], [0.552, 10.264, 4.661], [5.639, 7.246, 6.13], [9.229, 9.681, 2.84], [5.554, 2.85, 6.163], [7.1, 9.724, 7.834], [7.48, 7.365, 0.941], [0.899, 9.781, 9.579], [5.543, 10.428, 9.79], [8.917, 6.493, 10.122], [4.892, 0.165, 3.746], [9.625, 0.322, 0.6], [0.263, 7.629, 8.964], [8.103, 8.113, 4.21], [1.648, 0.534, 0.768], [2.319, 2.705, 0.037], [6.127, 5.235, 10.175], [7.133, 10.261, 3.679], [5.718, 5.427, 7.894], [8.583, 2.072, 2.26], [0.879, 3.138, 6.133], [9.221, 6.08, 5.559], [0.277, 2.385, 1.225], [2.461, 6.113, 4.304], [9.541, 4.009, 3.606], [3.187, 7.055, 1.987], [0.148, 0.791, 6.864], [9.625, 1.487, 4.64], [8.555, 7.637, 7.188], [7.423, 9.743, 0.944], [2.852, 0.682, 9.236], [8.898, 2.643, 10.44], [3.894, 5.274, 6.016], [4.717, 0.322, 1.376], [5.151, 2.231, 2.731], [2.584, 3.814, 4.714], [10.745, 7.969, 4.655], [1.195, 2.581, 8.611]], "Si": [[8.777, 2.589, 3.801], [8.559, 9.24, 7.378], [9.022, 9.786, 1.234], [10.211, 0.256, 5.523], [0.208, 2.322, 7.38], [5.429, 5.666, 6.335], [2.641, 2.287, 9.271], [9.406, 7.127, 4.348], [2.147, 10.451, 10.274], [8.295, 2.646, 8.935], [3.023, 7.426, 3.546], [5.035, 4.748, 0.437], [4.765, 9.901, 0.306], [9.529, 1.91, 0.946], [4.416, 2.11, 7.033], [6.266, 0.177, 8.458], [10.253, 6.248, 9.23]]}}, "structure_relaxed_by_dft": {"cubic_cell_side_angstrom": 10.792, "positions_angstrom": {"B": [[5.177, 3.24, 1.788], [2.743, 6.064, 1.136], [1.427, 1.885, 0.725], [8.701, 7.385, 0.303], [6.475, 3.435, 5.356], [9.164, 6.472, 6.85], [5.949, 10.249, 4.281], [8.193, 9.391, 3.634], [0.839, 8.961, 4.337], [6.426, 4.881, 8.885], [2.993, 5.069, 4.971], [10.772, 8.947, 9.08], [5.27, 8.142, 5.14], [9.764, 4.97, 2.676], [0.39, 5.136, 0.644], [2.148, 2.963, 5.696], [4.951, 0.938, 2.613], [6.791, 8.522, 0.981]], "O": [[9.043, 10.044, 6.04], [1.469, 5.607, 1.324], [7.386, 2.74, 4.606], [2.022, 8.674, 3.721], [9.614, 8.409, 0.535], [0.348, 5.178, 10.055], [4.507, 7.861, 4.035], [5.372, 4.613, 2.034], [9.649, 9.544, 8.572], [9.48, 2.682, 7.854], [3.282, 9.421, 0.016], [5.076, 0.677, 7.479], [9.607, 6.291, 2.98], [5.448, 8.556, 0.948], [5.749, 9.4, 5.322], [7.41, 3.982, 8.637], [6.433, 4.806, 5.348], [3.893, 2.867, 8.435], [3.589, 5.502, 0.21], [3.022, 2.008, 6.187], [4.982, 3.103, 0.414], [9.774, 5.665, 7.776], [7.3, 1.383, 8.76], [10.089, 4.728, 1.363], [0.569, 10.252, 4.681], [5.616, 7.215, 6.059], [9.283, 9.714, 2.832], [5.578, 2.8, 6.188], [7.117, 9.752, 7.855], [7.486, 7.349, 0.947], [0.894, 9.736, 9.672], [5.559, 10.426, 9.831], [8.92, 6.486, 10.12], [4.958, 0.225, 3.785], [9.63, 0.322, 0.561], [0.253, 7.609, 8.958], [8.132, 8.138, 4.17], [1.653, 0.537, 0.815], [2.328, 2.706, 0.062], [6.117, 5.277, 10.163], [7.197, 10.318, 3.7], [5.714, 5.429, 7.871], [8.583, 2.051, 2.26], [0.875, 3.149, 6.175], [9.187, 6.095, 5.55], [0.258, 2.384, 1.216], [2.523, 6.123, 4.263], [9.543, 3.992, 3.604], [3.196, 7.068, 1.934], [0.164, 0.789, 6.875], [9.653, 1.481, 4.644], [8.549, 7.649, 7.198], [7.454, 9.729, 0.967], [2.826, 0.664, 9.272], [8.871, 2.651, 10.451], [3.877, 5.217, 6.014], [4.749, 0.348, 1.413], [5.111, 2.295, 2.745], [2.524, 3.82, 4.691], [10.756, 7.959, 4.666], [1.179, 2.559, 8.65]], "Si": [[8.786, 2.568, 3.802], [8.57, 9.251, 7.395], [9.061, 9.789, 1.225], [10.234, 0.251, 5.533], [0.2, 2.316, 7.41], [5.408, 5.645, 6.312], [2.634, 2.275, 9.299], [9.416, 7.13, 4.336], [2.141, 10.44, 10.331], [8.274, 2.657, 8.944], [3.048, 7.443, 3.493], [5.016, 4.781, 0.406], [4.782, 9.919, 0.354], [9.518, 1.906, 0.936], [4.411, 2.091, 7.044], [6.251, 0.175, 8.484], [10.246, 6.228, 9.216]]}}, "run_times": ["melt and quench on the learned potential PET-MAD-S 1.6, 4 runs (96 to 99 atoms): 2,762 to 7,239 s each on 4 vCPUs (AMD EPYC, Intel Xeon).", "r²SCAN+rVV10 relaxation in VASP, 6 runs (96 to 99 atoms): 286 to 667 s each on 16 vCPUs (AMD EPYC, Intel Xeon).", "r²SCAN response to a field in VASP, 4 runs (96 to 99 atoms): 556 to 1,028 s each on 16 vCPUs (AMD EPYC, Intel Xeon).", "r²SCAN response to a field in VASP (again, by damped steps, as the Born charges had missed their sum rule), 3 runs (96 to 99 atoms): 1,152 to 1,922 s each on 16 vCPUs (AMD EPYC, Intel Xeon).", "r²SCAN+rVV10 force constants in VASP, 4 runs (96 to 99 atoms): 393 to 665 s each on 16 vCPUs (AMD EPYC, Intel Xeon).", "r²SCAN+rVV10 elastic constants in VASP, 6 runs (96 to 99 atoms): 598 to 1,175 s each on 16 vCPUs (AMD EPYC, Intel Xeon).", "HSE06 levels in VASP, 4 runs (96 to 99 atoms): 86 to 144 s each on 16 vCPUs (AMD EPYC, Intel Xeon).", "r²SCAN optical spectrum in VASP, 4 runs (96 to 99 atoms): 297 to 618 s each on 16 vCPUs (AMD EPYC, Intel Xeon).", "melt and quench on the learned potential PET-MAD-S 1.6 (with VASP's single points, to correct its pressure), 2 runs (96 atoms): 6,354 to 6,409 s each on 4 vCPUs (AMD EPYC)."]}